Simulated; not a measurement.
{"formula": "Li2YbGeO2S2", "space_group": "C2", "property": "band gap", "method": {"name": "HSE06, without phonons or spin–orbit coupling, but for the values that name the coupling", "program": "dft", "known_error": "In our tests on two compounds of divalent ytterbium, HSE06's gap without spin–orbit coupling was 0.3 and 0.85 eV narrower than the measured one."}, "notes": ["The change that spin–orbit coupling makes to the gap is from HSE06 made self-consistent with it.", "HSE06 puts ytterbium's filled 4f levels too high, so a gap that starts from them is too narrow, and far too narrow with the coupling.", "Coordinates of k are in the reciprocal axes of the conventional cell.", "The remaining notes are on the crystal's structure and ground state.", "r²SCAN binds trivalent Yb too weakly, by about 0.6 eV for each Yb atom beyond its usual error, and divalent YbCl₂ by 0.4, in our tests against measurement.", "r²SCAN puts ytterbium's filled 4f states too high, so the real gap may be much wider than r²SCAN's.", "The ground state's two gaps alone don't show whether spin–orbit coupling has inverted the bands."], "values": {"band_gap_eV": 2.3, "gap_type": "indirect", "valence_top_at": "zone-boundary point k = (1, 0, −0.5)", "conduction_bottom_at": "Γ", "least_direct_gap_eV": 2.36, "least_direct_gap_at": "Γ", "band_gap_with_spin_orbit_eV": 1.72, "least_direct_gap_with_spin_orbit_eV": 1.76}, "structure": {"cell": {"a": 9.262, "b": 5.567, "c": 5.669, "beta": 121.02}, "sites": [["Li", "4c", 0.2457, 0, 0.669], ["Yb", "2a", 0, 0.0643, 0], ["Ge", "2b", 0, 0.4458, 0.5], ["O", "4c", 0.1263, 0.2648, 0.4194], ["S", "4c", 0.148, 0.6872, 0.8578]], "relaxed_in": "r²SCAN", "starting_structure": "a calculated one from the Open Quantum Materials Database"}, "ground_state": {"method": "r²SCAN", "program": "dft", "energy_above_hull_meV_per_atom": 117, "band_gap_eV": 0.46, "band_gap_with_spin_orbit_eV": 0.12, "magnetic_order": "none"}, "run_times": {"this_property": ["HSE06 single point with band energies (8 atoms, 5×5×5 k-mesh, bands at 7 k-points): 88 s on 16 vCPUs (Intel Xeon).", "HSE06+SOC single point with band energies (8 atoms, 5×5×5 k-mesh, bands at 2 k-points): 4.2 min on 16 vCPUs (AMD EPYC).", "Together these used 91 vCPU-minutes."]}}